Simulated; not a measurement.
{"formula": "Cu2ZnIrO6", "space_group": "P1", "property": "orbital make-up of the electronic states", "method": {"name": "r²SCAN+U (U = 3 eV on Cu), with Löwdin's projections of the states", "program": "our DFT code", "known_error": "In our tests on eleven compounds of Cr to Ni, VASP's U, which acts on other orbitals than our DFT code's, gave the d states 1 to 9 points more of the valence edge, in one made the lowest empty state another band's, and moved the d states' centre up by up to 0.4 eV and the anion's p down by up to 0.6 in the five where those were compared, while another choice of orbitals often changes a share by 10 to 60% of itself."}, "notes": ["Our DFT code projects the states on free atoms' orbitals, made orthogonal by Löwdin's method, and our own script averages over energy, so counts and shares are approximate.", "A shell's centre is the mean energy of the middle 80% of its filled states, over all its element's atoms, and its marks are the means around their 10% and 90% points. Its count includes its share of the bonds, so a formally empty shell has one too.", "What a shell has below the lowest energy that is counted, as in the 2s bands of N, O and F, is left out, so its count can be short.", "In our tests against measurement (in arXiv:1505.05245 and arXiv:2007.11150), r²SCAN put the d states of Zn and Cd 1.6 to 3.2 eV too high.", "Energies are from the valence-band top, and states are counted down to −12 eV, or −17 for Zn 3d. A shell may have gaps between its marks, so its centre is a mean and needn't be a level. Weight in a distant band can pull a mark far out, and the centre too.", "The U lowers the filled states of the shell that it acts on and raises the empty ones, so these figures depend on its size.", "The shares of the highest filled and the lowest empty state are means over any states that are degenerate with them. Those within 0.3 eV can differ, since a flatter band nearby can outweigh that state.", "The rest of the states lies in shells that aren't named, such as most elements' outer s, or in no orbital, as between the atoms. Most metals' empty p shells aren't projected on, so their neighbours' counts and shares take in part of that weight.", "These states are calculated without spin–orbit coupling, which would split Ir 5d, and could mix or swap the make-up of the band edges.", "The remaining notes are on the crystal's structure and ground state.", "The ground state's two gaps alone don't show whether spin–orbit coupling has inverted the bands.", "With spin–orbit coupling a gap in r²SCAN+U is usually too narrow, unless the bands are inverted, so it needn't be nearer the real one than the gap without.", "The magnetic orders were compared without spin–orbit coupling, which is strong on Ir, and can change which is lowest.", "r²SCAN+U can choose the wrong magnetic order, or give one to a crystal that really has none.", "Where Cu is beyond divalent, the gap and the moments can be false: r²SCAN with a U gave both to LaCuO₃, whose films are paramagnetic metals (Wang et al., arXiv:2504.07369, 2025).", "With a U, an order of the d orbitals can distort a crystal far more than it really does."], "caution": "The crystal's structure or ground state is in some doubt; see the notes after the results.", "values": {"filled_shells": {"Cu 3d": {"electrons_per_atom": 9.2, "centre_eV": -3.63, "lower_mark_eV": -5.9, "upper_mark_eV": -1.6}, "Zn 3d": {"electrons_per_atom": 9.9, "centre_eV": -5.13, "lower_mark_eV": -6.4, "upper_mark_eV": -3.2}, "Ir 5d": {"electrons_per_atom": 6.1, "centre_eV": -4.89, "lower_mark_eV": -7.4, "upper_mark_eV": -0.6}, "O 2p": {"electrons_per_atom": 5.0, "centre_eV": -3.65, "lower_mark_eV": -7.0, "upper_mark_eV": -0.8}}, "shares_within_0.3_eV_of_the_valence_band_top_percent": {"O 2p": 60, "Ir 5d": 23, "Cu 3d": 13, "Zn 3d": 2, "the rest": 3}, "shares_within_0.3_eV_of_the_conduction_band_bottom_percent": {"Ir 5d": 44, "O 2p": 44, "Cu 3d": 6, "Zn 3d": 1, "the rest": 5}, "shares_of_the_highest_filled_state_percent": {"O 2p": 60, "Ir 5d": 32, "Cu 3d": 5, "Zn 3d": 2, "the rest": 2}, "shares_of_the_lowest_empty_state_percent": {"Ir 5d": 48, "O 2p": 42, "Cu 3d": 4, "Zn 3d": 1, "the rest": 5}}, "structure": {"cell": {"a": 5.028, "b": 5.096, "c": 5.379, "alpha": 95.31, "beta": 114.74, "gamma": 115}, "sites": [["Cu", "1a", 0, 0, 0], ["Cu", "1a", 0.0428, 0.5257, 0.5557], ["Zn", "1a", 0.5218, 0.7884, 0.3492], ["Ir", "1a", 0.6347, 0.3267, 0.9504], ["O", "1a", 0.0906, 0.3904, 0.223], ["O", "1a", 0.2051, 0.2744, 0.7389], ["O", "1a", 0.4589, 0.0873, 0.1709], ["O", "1a", 0.5596, 0.953, 0.7272], ["O", "1a", 0.8121, 0.6926, 0.2623], ["O", "1a", 0.8251, 0.5826, 0.7634]], "relaxed_in": "r²SCAN+U (U = 3 eV on Cu)", "starting_structure": "a calculated one from the Alexandria database"}, "ground_state": {"method": "r²SCAN+U", "program": "our DFT code", "energy_above_hull_meV_per_atom": 78, "magnetic_order": "antiferromagnetic"}, "notes_on_the_results": {"notes": ["The remaining notes are on the crystal's structure and ground state.", "The crystal's relaxation began in space group R3 with 10 atoms in the primitive cell, and didn't keep that symmetry.", "The electrons with a U may settle in several states, and this is the lowest that a search found in this cell.", "The crystal has moments on Ir, which has no U, and in our tests on such compounds the gap in r²SCAN+U was typically a third of HSE06's."]}, "run_times": {"this_property": ["Our DFT code, r²SCAN+U single point with density of states (20 atoms, 168 k-points, 1,008-point k-mesh for the density of states, spin-polarised): 4.7 min on 16 vCPUs (AMD EPYC)."]}}